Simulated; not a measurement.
{"formula": "CdS", "space_group": "F-43m", "property": "a dopant's or impurity's charge states, levels and formation energy", "of": {"defect": "interstitial Li"}, "series": ["Guests between the atoms in CdS (F-43m)", "Li between the atoms in different crystals"], "results": {"r²SCAN": {"method": {"name": "r²SCAN supercell at one k-point, searched from several starting structures in PBEsol, corrected for its size, and set against HSE06's band edges, with the energies of the states that are stable or nearly so from a larger supercell of 128 atoms", "program": "VASP 6.6.1 for the supercells and the alignment of the band edges, and our DFT code for the host's permittivities, gap in HSE06 and competing phases, with our own scripts for the search, the relaxations and the size correction", "known_error": "As it's run here, against 10 measured levels of interstitials (all in Si or Ge), this method was 0.08 eV off on average, or 7% of the gap (18% at worst), where guessing mid-gap is 27% off. Any that it didn't find in the gap (2) count as at its edge. That passed our mark. The tests of the method as it's run here weren't blind: the calculation, and our rules for which values count, were refined after results on those cases had been seen, though nothing was fitted to them. Formation energies were checked only for 8 interstitial 3d metals in Si, and were 0.43 eV (16%) from measured ones on average, and mostly too low.", "formation_energies": "They are VASP's, all lowered by 0.02 eV, which is our DFT code's difference from it on single points at a charge of +1, each with its own elements. That is because VASP's PAW files here are lighter."}, "values": {"host_band_gap_in_HSE06_eV": 2.11, "stable_charges": [1, 0], "transition_levels": [{"charges": "+1/0", "rests_on": "a hydrogen-like model with r²SCAN's band mass", "above_valence_band_eV": 2.08, "below_conduction_band_eV": 0.03, "kind": "shallow donor"}], "formation_energy_with_fermi_level_at_valence_band_top_eV": {"+1": -1.41, "0": 0.67}, "formation_energy_with_fermi_level_in_mid_gap_eV": -0.36, "growth_for_these_energies": {"favours_the_defect": "most", "chemical_potentials_from_elements_at_0_K_eV": {"Li": -1.46}, "in_equilibrium_with": ["elemental Cd", "solid Li₂S from the Materials Project"]}}, "bader_charges": {"method": "Bader's partition of r²SCAN's density in our DFT code, on VASP's structures and spins, in units of e. They are usually much smaller than formal charges.", "by_the_cell's_charge": {"+1": {"guest": 0.89, "nearest_neighbours": [{"element": "S", "count": 4, "mean_charge": -1.04, "in_the_perfect_crystal": -0.94}]}}}, "second_code": {"method": "Our DFT code repeated the stable states in r²SCAN as single points on VASP's structures and spins, with its own PAW files and its own energies of the elements. It then searched each for a lower electronic state, with the spin free and the atoms held. The structures, the band edges, any change in a larger supercell and any hydrogen-like estimate are taken from the first calculation, so those aren't checked.", "formation_energy_from_the_elements_in_mid_gap": {"VASP_eV": -1.8, "dft_eV": -1.82, "difference_as_percent": -1.0}, "search_by_charge": {"+1": "It found no state more than 0.05 eV lower."}}}, "HSE06": {"method": {"name": "HSE06 supercell at one k-point, with the atoms relaxed from where r²SCAN left them after a search in PBEsol, and corrected for its size, with r²SCAN's changes of energy in a larger supercell of 128 atoms", "program": "Our DFT code, after the semilocal runs in VASP 6.6.1, with our own scripts for the search, the relaxations and the size correction", "known_error": "As it's run here, against 9 measured levels of interstitials (all in Si or Ge), this method was 0.13 eV off on average, or 12% of the gap (28% at worst), where guessing mid-gap is 26% off. Any that it didn't find in the gap (2) count as at its edge. That missed our pass mark, since it lacked over a fifth of the levels. It gave no value for 1 more. The tests of the method as it's run here weren't blind: the calculation, and our rules for which values count, were refined after results on those cases had been seen, though nothing was fitted to them."}, "values": {"host_band_gap_eV": 2.11, "stable_charges": [1, 0], "transition_levels": [{"charges": "+1/0", "rests_on": "a hydrogen-like model with r²SCAN's band mass", "above_valence_band_eV": 2.08, "below_conduction_band_eV": 0.03, "kind": "shallow donor"}]}}, "DD-RSH-CAM": {"method": {"name": "DD-RSH-CAM supercell at one k-point, with the atoms relaxed from where r²SCAN left them after a search in PBEsol, and corrected for its size, with r²SCAN's changes of energy in a larger supercell of 128 atoms", "program": "Our DFT code, after the semilocal runs in VASP 6.6.1, with our own scripts for the search, the relaxations and the size correction", "known_error": "As it's run here, against 9 measured levels of interstitials (all in Si or Ge), this method was 0.23 eV off on average, or 20% of the gap (54% at worst), and mostly too high, where guessing mid-gap is 26% off. Any that it didn't find in the gap (2) count as at its edge. That missed our pass mark, since it lacked over a fifth of the levels. It gave no value for 1 more. The tests of the method as it's run here weren't blind: the calculation, and our rules for which values count, were refined after results on those cases had been seen, though nothing was fitted to them."}, "values": {"host_band_gap_eV": 2.68, "stable_charges": [1, 0], "transition_levels": [{"charges": "+1/0", "rests_on": "a hydrogen-like model with r²SCAN's band mass", "above_valence_band_eV": 2.65, "below_conduction_band_eV": 0.03, "kind": "shallow donor"}]}}}, "agreement": "The functionals r²SCAN, HSE06 and DD-RSH-CAM agree that this defect can turn positive (a donor level), and that it is stable at a charge of +1 and 0. A level counts here however deep it is, and needn't dope the crystal. The one level that can be compared is (+1/0): r²SCAN, HSE06 and DD-RSH-CAM make it shallow by the same hydrogen-like model, and differ by under 1% of the gap. These results aren't independent: the hybrids start from r²SCAN's structures and spins, or from each other's, and try no other charge, and r²SCAN takes HSE06's band edges.", "formation_energy_from_the_elements_in_mid_gap": {"about": "The guest comes from its element at 0 K, and any atom that it replaces returns to its own, so no compound limits their chemical potentials. The Fermi level is in the middle of HSE06's gap, and each method has its own lowest charge there. The elements have r²SCAN's structures and magnetic orders in each method, but for weak moments and moves worth under 0.05 eV, and any change that r²SCAN found in a larger supercell is added in each. Unless it's noted otherwise, the r²SCAN and rev-vdW-DF2 values are VASP's, shifted by our DFT code's difference from it on single points in r²SCAN. The HSE06 value comes from the same code and supercells as its levels, with no dispersion forces. The rev-vdW-DF2 value comes from single points in VASP on r²SCAN's structures and spins, at each charge within 0.5 eV of the lowest in r²SCAN. HSE06's and rev-vdW-DF2's formation energies haven't been checked against measurements.", "r²SCAN": {"program": "VASP, shifted towards our DFT code", "charge": 1, "energy_eV": -1.82}, "HSE06": {"program": "our DFT code", "charge": 1, "energy_eV": -1.76, "by_charge_with_fermi_level_at_valence_band_top_eV": {"+1": -2.82}}, "rev-vdW-DF2": {"program": "VASP, shifted towards our DFT code", "charge": 1, "energy_eV": -1.73}, "agreement": {"on_the_sign": "they agree", "spread_eV": 0.09, "spread_as_percent_of_the_mean_size": 5}}, "explaining_quantities": {"about": "These are for the first supercell, and the charges that came out stable, except those whose energy is only an estimate. Each functional relaxes from the last one's structure, and stops once it's predicted to gain under 8 meV more (16 in r²SCAN, after its first step), so distances may be a few hundredths of an Å off its own minimum, or still the last one's. One k-point can split bonds that should be equal, by as much as 6% for a soft centre in a narrow gap, and so a splitting of that size doesn't show a real distortion. A guest's move off its site may be false too. Orbitals are Kohn–Sham ones at the supercell's one k-point, which misses the band edges, and count from that functional's own valence-band top with no correction for the cell's charge, so they aren't transition levels. The nearest atoms needn't all be bonded.", "host_band_edges_on_r²SCAN's_structure_with_the_mean_potentials_aligned": {"r²SCAN": {"valence_band_top_eV": 0.0, "conduction_band_bottom_eV": 1.53}, "HSE06": {"valence_band_top_eV": -0.39, "conduction_band_bottom_eV": 1.72}}, "host_static_permittivity_in_r²SCAN_principal_values": [9.1, 9.1, 9.1], "r²SCAN": {"moments_and_shares": "within VASP's atomic spheres", "by_charge": {"+1": {"no_atom_moved_in_this_functional": true, "nearest_atoms_Å": {"S": [2.48, 2.48, 2.5, 2.5], "Cd": [3.04, 3.05, 3.05, 3.05, 3.06, 3.06]}, "largest_move_of_a_host_atom_Å": 0.12, "the_cell's_moment_μB": 0, "highest_filled_orbital": {"eV": -0.12, "percent_on_the_guest": 0}, "lowest_empty_orbital": {"eV": 2.35, "percent_on_the_guest": 0}}}}, "HSE06": {"moments_and_shares": "Hirshfeld's and Voronoi's, in our DFT code", "by_charge": {"+1": {"nearest_atoms_Å": {"S": [2.46, 2.46, 2.48, 2.48], "Cd": [3.05, 3.06, 3.06, 3.06, 3.06, 3.06]}, "largest_move_of_a_host_atom_Å": 0.13, "the_cell's_moment_μB": 0, "highest_filled_orbital": {"eV": -0.15, "percent_on_the_guest": 0}, "lowest_empty_orbital": {"eV": 2.96, "percent_on_the_guest": 1}}}}, "DD-RSH-CAM": {"moments_and_shares": "Hirshfeld's and Voronoi's, in our DFT code", "by_charge": {"+1": {"nearest_atoms_Å": {"S": [2.45, 2.45, 2.47, 2.48], "Cd": [3.05, 3.06, 3.06, 3.06, 3.06, 3.07]}, "largest_move_of_a_host_atom_Å": 0.13, "the_cell's_moment_μB": 0, "highest_filled_orbital": {"eV": -0.16, "percent_on_the_guest": 0}, "lowest_empty_orbital": {"eV": 3.57, "percent_on_the_guest": 1}}}}}, "structure": {"host": {"relaxed_in": "r²SCAN", "relaxed_by": "our DFT code", "cell": {"a": 5.878}, "sites": [["Cd", "4a", 0, 0, 0], ["S", "4c", 0.25, 0.25, 0.25]], "starting_structure": "a measured one from the Crystallography Open Database"}, "defect_in_r²SCAN": {"supercell_vectors_Å": [[-8.816, 0.0, 8.816], [0.0, 8.816, 8.816], [-8.816, 8.816, 0.0]], "the_16_nearest_atoms_from_the_guest_by_charge_Å": {"+1": [["S", -1.43, 1.42, 1.44], ["S", 1.44, 1.42, -1.43], ["S", 1.43, -1.46, 1.43], ["S", -1.44, -1.46, -1.43], ["Cd", 0.01, 3.04, 0.01], ["Cd", 0.0, -0.01, -3.05], ["Cd", -3.05, -0.01, 0.0], ["Cd", 0.0, -3.05, 0.01], ["Cd", 0.0, -0.01, 3.06], ["Cd", 3.06, -0.01, 0.0], ["S", -1.48, 4.4, -1.48], ["S", 1.5, 4.4, 1.49], ["S", -4.42, 1.47, -1.49], ["S", -1.48, 1.47, -4.42], ["S", 1.49, -1.5, -4.42], ["S", 1.49, 1.46, 4.43]]}}}, "notes": {"on all the methods": ["Charges from +1 to −1 were calculated, in a supercell of 54 atoms whose images lie 12.5 Å apart. There, at one mean-value k-point, away from Γ, VASP relaxed 33 defect structures with PBEsol, and then, with r²SCAN, the best at each charge that the defect held. A relaxation stops, often at its first step in the second functional, once it is predicted to gain under 4 meV more in the first or 8 meV in the second (16 after its first step), and that gain is counted. One that runs out of steps may have up to 50 meV left. The size correction (after Kumagai and Oba) uses a static permittivity of 9.1. Of the structures in PBEsol, 24 began from random places, at a charge of +1. An earlier best structure at each such charge was also relaxed further in PBEsol, towards a tolerance of 0.2 meV. Where PBEsol left other forms near the best there, the lowest few were relaxed in r²SCAN too. That stage found no clearly lower state that is counted.", "Only its likeliest places and some random ones were calculated, so a lower one may have been missed.", "A guest that takes a host atom's site, and leaves that atom between the others, can count as this defect too, but the search often misses such forms. The values aren't compared with those of the two as separate defects, which may cost less.", "Only the nearest neighbours are listed, so longer bonds may be left out.", "Every value leaves out spin–orbit coupling, which in r²SCAN narrows the host's gap by 0.02 eV (1%).", "The host was relaxed with its symmetry kept. On a coarser k-mesh that both codes took, VASP's gap with the supercell's PAW files differs from our DFT code's in HSE06 by −0.006 eV (−0.3%), and in DD-RSH-CAM by +0.008 eV (+0.3%).", "DD-RSH-CAM's share of exact exchange comes from the electronic permittivity in r²SCAN, and wasn't made self-consistent. Fitted to the screening in the random-phase approximation on r²SCAN's bands, its inverse range is 1.23 Å⁻¹.", "The search can still miss a lower structure. In 91 settled defects of a random sample, twelve further random starting structures at each charge that they held lowered the least energy at some Fermi level by over 0.1 eV in 11, in r²SCAN's first supercell. The median of those falls was 0.4 eV (17% of the gap), and the largest 1.9 eV. Counting unstable charges too, 27 of 424 states fell by over 0.1 eV. This record's search had one more round than was tested there, and how often that still misses a structure wasn't measured.", "To scale any error here, 0.1 eV is 4.7% of this crystal's gap in HSE06. The tests and other runs of ours that the methods' notes cite mostly used earlier builds of the programs."], "on r²SCAN": ["Aligned by the mean electrostatic potential, HSE06's valence-band top lies 0.39 eV below r²SCAN's, and its conduction-band bottom 0.19 eV above r²SCAN's, whose gap is 1.53 eV with the supercell's settings. Unless it is said below, a deep level stays put while those edges move, so its depth changes by that edge's shift.", "With r²SCAN, VASP also relaxed the states that are stable or nearly so in a larger supercell, of 128 atoms whose images lie 16.6 Å apart, and corrected them likewise. That changed their energies by −0.02 eV at +1. The results include those changes, while the structures are the first cell's. Any other charge takes the change of the nearest one that was repeated. Counting from the valence-band top, the first cell alone gave (+1/0) shallow, about 0.027 eV from the conduction-band bottom by a hydrogen-like model.", "The level (+1/0) is shallow: no deeper state of its electron was found by a search that began in PBEsol, and a hydrogen-like model with a calculated band mass of 0.17 free-electron masses binds it by roughly 0.027 eV.", "At a charge of +1, it has 4 S at 2.49 Å.", "From its element at 0 K, whatever else that would form, it costs 1.46 eV less.", "With the Fermi level less than 1.41 eV above the valence-band top its energy is below zero, so it would form until it had pushed the Fermi level back.", "The chemical potentials rest on energies at 0 K in r²SCAN, by our DFT code, of the elements, the host and any competing phases, each relaxed within its symmetry and searched for lower magnetic states in small cells. Those phases were picked from lists of known and predicted crystals by earlier calculations and learned potentials' estimates, so one may have been missed. Unmeasured cells that seem to be only the host with a little of the guest weren't counted."], "on HSE06": ["Our DFT code then relaxed the perfect cell and two of the defect's structures in HSE06, on the same lattice. The perfect cell's atoms hardly moved. The valence-band top is the perfect cell's highest level, moved by HSE06's step from its k-point to the true top, and the gap of 2.1 eV is HSE06's by our DFT code.", "At each structure's end our DFT code searched for a lower electronic state, with the net spin free. The atoms were held in that search, so it can miss a state that is lower only once they have moved. For the states that count it found none more than 0.03 eV lower.", "With r²SCAN, VASP also relaxed the states that are stable or nearly so in a larger supercell, of 128 atoms whose images lie 16.6 Å apart, and corrected them likewise. That changed their energies by −0.02 eV at +1. HSE06 wasn't run in that cell, and its energies at those charges are given the same changes. Any other charge takes the change of the nearest one that was repeated.", "As the Fermi level rises through the gap, the defect's charge goes from +1 to 0. (+1/0) is shallow: no deeper state of its electron was found, and a hydrogen-like model with a calculated band mass of 0.17 free-electron masses binds it by roughly 0.027 eV. No negative state was found to be stable in the gap.", "Counting from the valence-band top, the study from r²SCAN's energies, in the same gap, has (+1/0) shallow, about 0.027 eV from the conduction-band bottom by a hydrogen-like model.", "At a charge of +1, it has 4 S at 2.47 Å.", "In HSE06 some of the charge is in a band at a charge of 0, so that state is left out.", "The defect's own relaxation in HSE06 gained 0.01 eV at +1.", "These further numbers aren't settled. A state at a charge of 0 isn't counted, since some of the charge is in a band. If it is counted, then by HSE06's own states, at +1 and 0, (+1/0) lies 0.61 eV inside the conduction band. The energy of so spread an electron depends on the cell. At its one k-point, the perfect crystal's lowest empty level lies 0.92 eV above the conduction-band bottom, and the electron gains up to 0.10 eV by exchange with itself.", "A shallow level's depth isn't the hybrid's own, since the model takes the mass and permittivity that the study in r²SCAN used."], "on DD-RSH-CAM": ["Our DFT code then relaxed the perfect cell and two of the defect's structures in DD-RSH-CAM, on the same lattice. The perfect cell's atoms hardly moved. The valence-band top is the perfect cell's highest level, moved by DD-RSH-CAM's step from its k-point to the true top, and the gap of 2.7 eV is DD-RSH-CAM's by our DFT code. DD-RSH-CAM's share of exact exchange falls from 100% at short range to 18% at long range, which is the inverse of the crystal's electronic permittivity, and is half way between at 0.4 Å.", "At each structure's end our DFT code searched for a lower electronic state, with the net spin free. The atoms were held in that search, so it can miss a state that is lower only once they have moved. For the states that count it found none more than 0.03 eV lower.", "With r²SCAN, VASP also relaxed the states that are stable or nearly so in a larger supercell, of 128 atoms whose images lie 16.6 Å apart, and corrected them likewise. That changed their energies by −0.02 eV at +1. DD-RSH-CAM wasn't run in that cell, and its energies at those charges are given the same changes. Any other charge takes the change of the nearest one that was repeated.", "As the Fermi level rises through the gap, the defect's charge goes from +1 to 0. (+1/0) is shallow: no deeper state of its electron was found, and a hydrogen-like model with a calculated band mass of 0.17 free-electron masses binds it by roughly 0.027 eV. No negative state was found to be stable in the gap.", "Counting from the valence-band top, the study from r²SCAN's energies, in HSE06's gap of 2.1 eV, has (+1/0) shallow, about 0.027 eV from the conduction-band bottom by a hydrogen-like model.", "At a charge of +1, it has 4 S at 2.46 Å.", "In DD-RSH-CAM some of the charge is in a band at a charge of 0, so that state is left out.", "The defect's own relaxation in DD-RSH-CAM gained 0.01 eV at +1.", "These further numbers aren't settled. A state at a charge of 0 isn't counted, since some of the charge is in a band. If it is counted, then by DD-RSH-CAM's own states, at +1 and 0, (+1/0) lies 0.44 eV inside the conduction band. The energy of so spread an electron depends on the cell. At its one k-point, the perfect crystal's lowest empty level lies 0.96 eV above the conduction-band bottom, and the electron gains up to 0.29 eV by exchange with itself.", "A shallow level's depth isn't the hybrid's own, since the model takes the mass and permittivity that the study in r²SCAN used."]}, "run_times": ["HSE06 single point, with a search for lower states, in our DFT code (54 atoms): 239 s on 8 vCPUs (Intel Xeon).", "HSE06 relaxation, with a search for lower states, in our DFT code, 3 runs (54 to 55 atoms): 149 to 385 s each on 8 vCPUs (AMD EPYC, Intel Xeon).", "HSE06 band edges of the host in our DFT code (2 atoms): 5 s on 16 vCPUs (AMD EPYC).", "DD-RSH-CAM single point, with a search for lower states, in our DFT code (54 atoms): 272 s on 8 vCPUs (Intel Xeon).", "DD-RSH-CAM relaxation, with a search for lower states, in our DFT code, 3 runs (54 to 55 atoms): 147 to 770 s each on 8 vCPUs (AMD EPYC, Intel Xeon).", "DD-RSH-CAM band edges of the host in our DFT code (2 atoms): 7 s on 16 vCPUs (AMD EPYC).", "HSE06 single point of a reference in our DFT code (1 atoms): 7 s on 8 vCPUs (AMD EPYC).", "r²SCAN single point, with a search for lower states, in our DFT code, 2 runs (54 to 55 atoms): 62 to 187 s each on 8 vCPUs (AMD EPYC, Intel Xeon).", "r²SCAN single point of a reference in our DFT code (1 atoms): 3 s on 8 vCPUs (AMD EPYC)."]}